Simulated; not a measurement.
{"material": "amorphous Hf₅₂Ba₄₈ oxide", "nominal_atomic_percent": {"Ba": 19.05, "Hf": 20.63, "O": 60.32}, "how_its_cells_were_made": "The learned potential PET-MAD-S 1.6 cooled 6 melts of about 100 atoms (starting temperature 4400 to 4500 K) at 98 to 99 K/ps, with its pressure corrected to DFT's, to 45% of their starting temperature, and then to 300 K in a few ps. VASP, in r²SCAN+rVV10 without spin, then relaxed each glass's atoms and volume at 0 K. Springs kept the hot anions from pairing. So fast a quench leaves more disorder than a real glass has, and the composition may really crystallise or unmix.", "cell": "Number 4 of 6. One cell's values scatter about the glass's.", "atoms_in_the_cell": {"Ba": 19, "Hf": 20, "O": 59}, "structure": {"method": "A learned potential's quench, last relaxed in r²SCAN+rVV10 by our DFT code.", "cubic_cell_side_angstrom": 11.999, "positions_angstrom": {"Ba": [[2.96, 9.4, 6.37], [8.61, 10.81, 11.48], [5.76, 1.91, 5.25], [8.4, 2.04, 2.26], [9.54, 7.01, 9.77], [6.58, 8.57, 5.67], [0.67, 4.86, 11.58], [6.14, 3.97, 9.1], [10.5, 9.01, 6.72], [2.63, 4.19, 3.21], [7.25, 11.5, 8.26], [9.27, 3.23, 10.96], [2.26, 2.58, 7.54], [4.86, 5.07, 0.1], [11.08, 3.73, 3.74], [11.92, 0.22, 9.15], [6.32, 10.47, 2.28], [4.26, 10.25, 10.83], [2.58, 10.91, 2.51]], "Hf": [[2.41, 7.67, 0.65], [4.33, 5.32, 6.3], [7.47, 5.69, 3.44], [4.33, 7.57, 2.99], [0.06, 0.22, 4.82], [0.84, 6.23, 6.78], [3.53, 6.6, 8.97], [10.67, 4.41, 7.97], [6.21, 8.27, 8.91], [10.25, 9.89, 2.83], [10.48, 6.76, 1.53], [1.2, 8.68, 9.42], [8.51, 11.57, 4.82], [2.84, 1.77, 11.65], [7.99, 4.39, 6.24], [11.76, 9.53, 0.05], [11.62, 0.61, 1.28], [9.81, 1.7, 6.66], [0.63, 7.19, 3.78], [6.06, 1.6, 11.66]], "O": [[7.15, 0.29, 0.72], [6.03, 4.28, 6.62], [9.95, 8.84, 0.96], [7.28, 3.84, 4.08], [2.15, 8.12, 2.93], [10.84, 7.96, 3.36], [6.85, 3.24, 0.42], [1.54, 0.58, 0.7], [11.25, 8.94, 10.17], [10.78, 10.66, 4.64], [6.66, 9.42, 10.54], [11.16, 11.44, 11.54], [0.28, 1.29, 3.16], [3.32, 6.2, 1.73], [9.95, 3.76, 6.02], [2.82, 6.65, 6.86], [3.6, 3.6, 5.52], [0.63, 7.97, 5.63], [0.33, 7.57, 0.62], [0.94, 5.47, 4.81], [11.95, 1.32, 6.45], [3.19, 8.64, 9.07], [2.76, 6.56, 11.03], [10.93, 4.74, 9.84], [5.35, 6.61, 10.01], [0.04, 5.69, 2.33], [5.38, 9.79, 7.99], [4.0, 8.83, 1.12], [2.57, 3.42, 0.68], [1.22, 6.81, 8.82], [7.17, 0.49, 3.65], [0.11, 10.37, 1.93], [6.93, 11.17, 5.88], [10.79, 2.32, 0.81], [7.83, 2.27, 6.66], [9.43, 11.72, 6.89], [10.88, 6.42, 7.39], [0.81, 9.94, 8.01], [10.33, 2.37, 8.51], [3.75, 4.68, 8.31], [8.53, 4.84, 8.12], [7.89, 6.23, 5.25], [9.23, 5.59, 2.67], [4.63, 9.27, 3.97], [1.83, 11.42, 4.93], [4.4, 6.21, 4.47], [7.99, 8.44, 8.08], [1.89, 1.57, 9.92], [8.4, 9.82, 3.76], [7.13, 1.42, 10.04], [6.23, 6.98, 2.5], [0.58, 4.3, 7.34], [5.23, 6.98, 7.48], [9.81, 1.25, 4.64], [4.34, 0.47, 0.27], [9.81, 11.69, 2.01], [1.72, 9.4, 11.37], [4.53, 2.7, 10.78], [9.86, 5.81, 11.99]]}}, "density": {"method": "The volume that VASP's r²SCAN+rVV10 gave after the learned potential's quench.", "known_error": "It was 4% from the measured density (root mean square) in 45 oxide glasses and dense films.", "g_per_cm3": 6.85}, "thermal_conductivity": {"method": "Calculated by the harmonic theory of Allen and Feldman, in r²SCAN+rVV10 without spin, by our plane-wave PAW DFT code. That relaxed the cell's atoms again at its volume, to 0.003 eV/Å, and found its force constants by perturbation theory, at 500 eV and Γ. They were interpolated to 4×4×4 wavevectors, with the long-ranged forces of the Born charges. A mode's diffusivity sums its couplings to the others by the heat flux, and we gave that sum's delta function a Gaussian's standard deviation of 0.86 meV, which is four spacings of the lower half of the modes. The modes have Bose–Einstein statistics, and the structure is frozen at every temperature. Anharmonicity, the long free paths of sound waves, any electrons' heat and a film's interfaces are left out.", "known_error": "It usually reads low, and it failed its check on films. For about 55 bulk oxide glasses at room temperature, it gave a median 0.8 of the measured value, and 0.65 to 1.1 for eight in ten. About a quarter of those were measured as diffusivities, which we multiplied by our own heat capacities. For 19 oxide and nitride films the median was 0.8 too, but that range was 0.5 to 1.6, and it predicted the changes between one laboratory's films no better than assuming none. In–Zn and In–Ga–Zn oxides read 0.45 to 0.75, and no oxide of Hf or Zr could be checked. Other temperatures are nearly unchecked, and the cold values can be much lower still, as Si₃N₄'s was at 100 K.", "at_300_k_w_per_m_k": 0.518, "along_x_y_and_z_at_300_k_w_per_m_k": [0.52, 0.463, 0.571], "by_temperature_w_per_m_k": {"100 K": 0.306, "150 K": 0.388, "200 K": 0.447, "250 K": 0.489, "300 K": 0.518, "400 K": 0.553, "500 K": 0.572, "600 K": 0.583}}, "dielectric_response": {"method": "Perturbation theory in r²SCAN+rVV10 by our DFT code, on a shifted 2×2×2 mesh, with the ions' part from the harmonic modes at Γ. One soft mode can dominate that part in a cell.", "known_error": "These weren't themselves checked against measurements. In 356 oxide cells both constants were a median 2% above those of a method in VASP, whose static constant erred by about 25% against measured oxides. That one was 1.6 to 1.8 times too high for five of nine films with much La or Zr, and only 0.4 to 0.6 of the four highest measured constants, those of Nb₂O₅, SrTa₂O₆, LaLuO₃ and a bismuth borate.", "electronic_dielectric_constant": 3.6, "static_dielectric_constant": 16.1, "mean_born_charges_e": {"Ba": 2.73, "Hf": 4.34, "O": -2.35}}, "run_times": ["r²SCAN+rVV10 relaxation, perturbation theory with a field and Allen–Feldman sums in our DFT code (98 atoms): 878 s on 16 vCPUs (AMD EPYC)."]}